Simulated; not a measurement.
{"formula": "KCd4As3", "space_group": "R-3m", "property": "optical response and colour of a metal", "method": {"name": "r²SCAN+rVV10", "program": "dft", "known_error": "In our tests on 21 metals, its reflectance near 633 nm missed the measured one by 4 percentage points in the median, but by 19 to 28 in copper, TiN and AuAl₂, and in an earlier test by 38 in VN."}, "notes": ["The spectrum is that of independent particles, without local fields or spin–orbit coupling. The free electrons' damping isn't calculated, but taken as 0.1 eV. The transitions between bands are smeared by 0.1 eV, and their lifetimes, which would smooth peaks and dips, are left out.", "A reflectance is a flat surface's at normal incidence, and the colour is that of its mirror reflection in daylight. They and ε are means over polarisations. The film is free-standing and has that mean ε, and the sunlight is AM1.5G. The sphere is far smaller than the wavelength, and a value for a range is a mean over photon energy. The dip is the lowest clear local minimum from 390 to 750 nm, and its place is only rough."], "caution": "Some of these results are doubtful; see the notes after them.", "structure": {"cell": {"a": 4.474, "c": 35.752}, "sites": [["K", "3a", 0, 0, 0], ["Cd", "6c", 0, 0, 0.1987], ["Cd", "6c", 0, 0, 0.4107], ["As", "3b", 0, 0, 0.5], ["As", "6c", 0, 0, 0.2728]], "relaxed_in": "r²SCAN+rVV10", "starting_structure": "a measured one from the Crystallography Open Database"}, "values": {"unscreened_plasma_energy_of_free_electrons_eV": null, "polarisation_of_plasmon_and_onset": "none, as they are those of the mean ε", "lowest_plasmon_eV": null, "interband_onset_eV": null, "reflectance_percent": {"450 nm": 40, "550 nm": 32, "633 nm": 35, "650 nm": 37}, "permittivity_at_633_nm": {"ε1": 8.6, "ε2": 9.0}, "dip_in_reflectance": {"wavelength_nm": 540, "reflectance_percent": 32}, "interband_ε2": {"0.5 eV": 1.4, "0.75 eV": 1.8, "1 eV": 2.9, "1.25 eV": 4.6, "1.5 eV": 7.3, "2 eV": 8.5, "3 eV": 17, "5 eV": 7.2}, "colour_CIELAB": {"L*": 64, "a*": 6, "b*": -8, "C*": 10}, "sunlight_absorbed_by_an_opaque_piece_percent": 63, "daylight_through_a_10_nm_film_percent": 47, "width_of_hyperbolic_range_eV": 0.0, "absorption_of_a_small_sphere_in_water_um2_per_um3": {"400 to 700 nm": 7.7, "700 to 1350 nm": 2.2}, "mean_interband_ε2_from_800_to_2500_nm": 3.5}, "ground_state": {"method": "r²SCAN+rVV10", "program": "dft", "energy_above_hull_meV_per_atom": 0, "magnetic_order": "none"}, "notes_on_the_results": {"notes": ["In this method it is a semimetal, whose few free carriers depend on how the Fermi level is smeared. Their plasma energy comes out about 0.4 eV (0.5 across c and 0.1 along c), which is too rough to count as a value, and the plasmon gets none either.", "Up to 8 eV, the mean ε₂ of the transitions between bands has local peaks of 12 at 1.8 eV, 17 at 3.1 eV and 19 at 4.1 eV. It is already over 1 at 0.3 eV, the lowest energy that is looked at, so no onset is given.", "At 633 nm, depending on the polarisation, it reflects 36% across c and 34% along c, a contrast of 2 points.", "Between 0.5 and 5 eV, a small sphere of it in water absorbs with its most prominent peak at 3.44 eV, where its cross-section for each volume is 21 μm² per μm³ and ε is 3.6 + 12i for the polarisation that absorbs most. By 5 eV that cross-section has risen further, to 74. The sphere's plasmon needs ε₁ near −3.5 and a small ε₂.", "The remaining notes are on the crystal's structure and ground state.", "Learned potentials relaxed some other structures of this formula and put them higher, and DFT didn't calculate them, so one may still be lower.", "The ground state's bands, in r²SCAN+rVV10, touch or overlap only slightly, and that functional can close a real gap."]}, "run_times": {"this_property": ["r²SCAN+rVV10 single point with independent-particle optics (8 atoms, 392 k-points, 58 empty bands): 17 min on 4 vCPUs (AMD EPYC)."]}}